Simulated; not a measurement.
{"formula": "SrCaBiF2", "space_group": "I4mm", "property": "electric field gradients and quadrupole couplings", "method": {"name": "r²SCAN", "program": "dft", "known_error": "In our tests on 74 crystals, 83 quadrupole couplings of various elements lay typically 10% from the measured ones, and within 25% four times in five, though small ones can be far off."}, "notes": ["The gradients are for atoms at rest. Vzz is the tensor's principal value of largest size. A coupling is the size of eQVzz/h, for the isotope's tabulated quadrupole moment Q (Stone, IAEA, INDC(NDS)-0833, 2021, and for Bi arXiv:2503.19488). The gradients are calculated with harder PAW data than usual, which can change the gradients at elements other than Bi by about a tenth.", "Spin–orbit coupling is left out, which can move the gradients at and beside Bi. In our tests it moved some heavy elements' by next to nothing, and Bi's in Bi₂Se₃ by over half."], "caution": "Some of these results are doubtful; see the notes after them.", "values": {"sites": {"Sr": {"Vzz_1e21_V_per_m2": -2.0, "asymmetry": 0.0, "isotope": "87Sr", "quadrupole_coupling_size_MHz": 14.8, "highest_NQR_line_MHz": 2.46}, "Ca": {"Vzz_1e21_V_per_m2": 0.57, "asymmetry": 0.0, "isotope": "43Ca", "quadrupole_coupling_size_MHz": 0.566, "highest_NQR_line_MHz": 0.121}, "Bi": {"Vzz_1e21_V_per_m2": -74.5, "asymmetry": 0.0, "Vzz_axis": "along c", "isotope": "209Bi", "quadrupole_coupling_size_MHz": 760, "highest_NQR_line_MHz": 127}, "F": {"Vzz_1e21_V_per_m2": -1.44, "asymmetry": 0.23}}}, "structure": {"cell": {"a": 3.958, "c": 14.033}, "sites": [["Sr", "2a", 0, 0, 0], ["Ca", "2a", 0, 0, 0.3068], ["Bi", "2a", 0, 0, 0.6572], ["F", "4b", 0, 0.5, 0.3952]], "relaxed_in": "r²SCAN", "starting_structure": "a calculated one from the Alexandria database"}, "ground_state": {"method": "r²SCAN", "program": "dft", "energy_above_hull_meV_per_atom": 13, "magnetic_order": "none"}, "notes_on_the_results": {"notes": ["By Löwdin's projections, Bi's p orbital along the axis of Vzz holds 1.47 electrons, and the two across it 1.16 each on average. These counts move charge from anions to cations, so they compare only between sites with like neighbours, and to about 0.03 electron. In our tests such counts followed large changes of a gradient, but not always those of about 10%.", "At Sr, Ca and F, a coarser mesh of k-points may change the gradient by up to a quarter, or by 0.04 × 10²¹ V/m² where it is small."]}, "run_times": {"this_property": ["r²SCAN single point with electric field gradients, 2 runs (5 atoms, 800 eV cutoff): 48 s (1,728 k-points) and 1.8 min (3,888 k-points) on 4 vCPUs (AMD EPYC).", "r²SCAN single point (5 atoms, 800 k-points): 15 s on 4 vCPUs (AMD EPYC).", "Together these used 11 vCPU-minutes."]}}